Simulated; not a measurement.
{"material": "amorphous SiO₂/largely crystalline HfO₂ with an oxide layer of 75% Th and 25% Ba", "family": "dipole layers between amorphous silica and largely crystalline hafnia", "design": {"dopant": "Th", "codopant": "Ba", "share": 25}, "added_cations_1e14_per_cm2": {"Ba": 1.81, "Th": 5.44}, "method": "Learned potentials made this structure. NEP89 quenched the two films, and PET-MAD relaxed them, and then, with every mass set to 25 u, melted the middle of the stack at 5000 K, held it at 3200 K for 4.5 ps, cooled it to 1400 K in 9 ps and then to 100 K, and relaxed it. r²SCAN at 500 eV (PAW, Γ point, dipole correction) then relaxed it for up to 12 steps, towards 0.12 eV/Å. Atoms tagged 0 stayed where the potentials put them, and those tagged 2 moved as one body. The undoped stacks' and crystalline oxides' values were calculated beforehand in the DFT code, with the same PAW files. A threshold shift is the vacuum step of a blank, which is the same stack with a layer of HfO₂, less this stack's.", "check_against_measurements": "This method missed its check: for six elements, differences between mean shifts were 0.32 V off, where 0.25 was allowed and predicting no change gives 0.44. That supports a large change's direction, and not its size. The other quantities are unchecked. No measured shift was compared for Ba. No measured shift was compared for Th.", "limits": "There is no silicon channel, gate metal or fixed charge, and the layer was put at the interface by hand. The potentials have no explicit long-range electrostatics. PET-MAD's energies favour large dipoles more than r²SCAN's do, so it probably exaggerates differences between layers. The slab's free faces can set its gap. The melt's height is fixed by an assumed volume for each oxide, which the added thickness mostly repeats.", "note": "This is one small glass. Its step scatters from glass to glass by 0.6 to 1.2 V, depending on the layer, so only the mean of many is a prediction. A state's shares are as the DFT code divides it among the atoms, and another division would give other shares.", "zero_of_the_shifts": "The blank only adds HfO₂ to HfO₂, which should shift nothing, yet its vacuum step lies 0.26 ± 0.05 V from that of the stack with no layer, for an unknown cause. So the zero of these shifts is unsure by about that much, and those from the blank were mostly more negative than the measured ones.", "threshold_shift_of_all_cells_V": {"mean": -0.793, "standard_error": 0.072, "cells": 128, "mean_from_the_stack_with_no_layer": -0.529}, "r2SCAN": {"vacuum_step_hafnia_less_silica_eV": -0.969, "slab_gap_eV": 4.431, "highest_filled_state_shares": {"Si": 0.0, "O": 0.95, "Hf": 0.05, "Th": 0.0, "Ba": 0.0}, "lowest_empty_state_shares": {"Si": 0.04, "O": 0.49, "Hf": 0.27, "Th": 0.2, "Ba": 0.0}, "threshold_shift_V": -0.809, "largest_force_left_eV_per_angstrom": 0.058, "dopants": {"Ba": {"effective_coordination_number": 6.89, "oxygen_bond_angstrom": 2.801, "share_of_its_oxygens_on_Si": 0.44, "share_of_its_oxygens_on_Hf": 0.75}, "Th": {"effective_coordination_number": 5.55, "oxygen_bond_angstrom": 2.338, "share_of_its_oxygens_on_Si": 0.45, "share_of_its_oxygens_on_Hf": 0.62}}, "Si_O_Si_bridges": 40, "oxygens_on_one_Si": 17, "O_O_bonds": 0}, "structure_from_the_learned_potentials": {"cell_angstrom": [10.5, 10.5, 30.0], "elements": "Si O O Si O O O O O O O O O O Si O O O O Si O Si O Si O O O Si O O Si O Si Si O O O O O Si O O Si Si Si Si Si O O O O O O Si Si O O O Si Si Si Si O O O O O O Si Si O O O O O Hf O O Hf Hf O O O Hf Hf O Hf O Hf O O Hf O O O O O O O O O O Hf Hf O Hf O Hf Hf Hf O O Hf O O O O O O O O Hf O O O O O O Hf O O Hf O Hf Hf O Hf O Hf Hf Hf O O O O O O Th O O Ba Th O O O O Th O Th Th O Th Ba O O O", "tags": "0110000011001011011111110101001001100110111010111110011011000011000001101222211212122212221112222212212111211111211122111211212112221111222121221111111111111111111111", "positions_angstrom": [[5.218, 5.362, 8.091], [0.07, 8.037, 17.324], [8.372, 3.685, 9.562], [4.324, 3.213, 6.202], [1.137, 1.319, 6.018], [6.629, 0.207, 6.22], [0.399, 10.289, 8.172], [4.559, 6.758, 7.532], [1.933, 5.616, 9.123], [2.725, 6.962, 14.351], [2.836, 3.386, 5.56], [2.194, 7.564, 6.748], [0.983, 8.238, 9.915], [7.838, 1.337, 8.338], [1.976, 3.947, 9.162], [10.03, 5.973, 10.116], [4.456, 1.588, 6.331], [9.439, 0.532, 12.732], [4.702, 6.962, 11.898], [5.875, 10.121, 14.486], [5.393, 5.643, 9.613], [4.717, 9.534, 9.474], [6.138, 8.664, 9.598], [3.935, 1.725, 13.474], [0.028, 6.51, 5.6], [6.861, 0.613, 13.552], [10.154, 7.907, 7.753], [9.704, 4.184, 15.154], [5.563, 3.87, 5.326], [4.366, 4.037, 7.625], [4.779, 3.277, 10.861], [4.326, 9.26, 6.38], [7.028, 4.199, 6.028], [9.666, 4.64, 9.211], [7.201, 6.869, 11.135], [3.38, 8.829, 8.744], [7.637, 2.713, 6.236], [8.888, 8.854, 9.735], [3.94, 2.859, 17.258], [1.472, 2.885, 6.297], [1.789, 6.618, 11.637], [7.475, 9.4, 11.797], [7.482, 8.434, 10.5], [0.607, 7.782, 6.43], [1.078, 6.615, 10.208], [0.201, 0.11, 6.551], [7.893, 0.405, 12.293], [2.303, 1.802, 13.588], [5.472, 8.594, 13.936], [4.818, 2.612, 14.508], [5.034, 5.853, 15.5], [1.792, 2.91, 7.888], [9.182, 0.542, 6.239], [5.733, 6.045, 11.124], [7.474, 2.285, 9.654], [9.522, 5.233, 7.649], [5.886, 2.748, 9.774], [4.176, 9.832, 10.949], [10.381, 8.952, 8.985], [7.81, 1.194, 6.736], [5.103, 0.162, 6.772], [3.623, 8.076, 7.319], [0.445, 3.685, 9.753], [7.721, 1.448, 11.026], [5.194, 0.178, 8.38], [0.514, 9.245, 5.716], [6.644, 5.122, 7.323], [0.252, 3.848, 5.824], [9.777, 5.136, 6.062], [3.392, 5.97, 15.45], [3.26, 3.593, 10.159], [8.309, 4.967, 5.34], [8.611, 5.126, 18.657], [5.481, 8.493, 22.849], [5.483, 5.774, 22.665], [1.985, 7.028, 24.246], [1.984, 5.775, 22.665], [2.572, 6.128, 16.891], [0.434, 0.839, 13.965], [5.479, 1.773, 24.238], [7.131, 10.016, 20.907], [3.73, 0.48, 24.603], [3.389, 1.453, 19.626], [7.23, 9.61, 23.135], [0.232, 4.366, 23.152], [1.979, 3.248, 22.856], [1.966, 5.465, 20.436], [7.228, 2.92, 24.672], [8.978, 1.773, 24.241], [8.981, 3.251, 22.86], [7.542, 2.561, 17.332], [4.153, 3.352, 19.289], [3.079, 6.926, 19.643], [7.23, 8.174, 24.669], [1.975, 0.524, 22.651], [8.985, 5.779, 22.671], [8.978, 0.526, 22.652], [1.983, 8.495, 22.848], [3.717, 4.448, 20.956], [0.229, 2.919, 24.674], [5.48, 0.522, 22.651], [5.814, 2.329, 20.026], [3.731, 4.363, 23.145], [1.914, 7.698, 18.152], [0.003, 5.466, 14.541], [5.325, 0.434, 20.492], [3.733, 8.176, 24.667], [9.171, 5.715, 20.599], [1.89, 0.224, 20.441], [6.851, 9.687, 17.365], [7.434, 4.655, 20.947], [0.382, 1.038, 19.287], [5.482, 7.026, 24.247], [10.205, 2.801, 14.389], [5.302, 10.129, 18.62], [3.752, 9.812, 21.074], [7.228, 0.478, 24.608], [3.735, 5.731, 24.62], [9.184, 7.934, 13.626], [8.63, 2.076, 19.873], [8.503, 7.46, 20.018], [3.732, 9.611, 23.131], [0.249, 4.526, 21.079], [8.512, 10.285, 18.343], [7.232, 5.732, 24.625], [0.465, 6.505, 19.377], [8.982, 8.497, 22.857], [0.182, 9.743, 21.05], [9.01, 0.223, 20.369], [5.482, 3.247, 22.853], [0.239, 5.732, 24.628], [1.978, 1.773, 24.239], [2.844, 4.428, 15.16], [7.384, 3.487, 19.216], [2.018, 3.768, 16.88], [6.989, 7.827, 17.852], [0.233, 9.613, 23.133], [0.227, 0.478, 24.608], [8.984, 7.03, 24.253], [8.91, 7.075, 18.022], [7.231, 4.365, 23.15], [2.226, 4.136, 18.855], [3.729, 2.92, 24.669], [0.236, 8.176, 24.667], [7.261, 9.322, 15.389], [10.25, 0.082, 15.651], [1.602, 1.795, 16.786], [3.343, 0.278, 17.22], [4.327, 0.168, 13.772], [5.499, 4.508, 11.728], [1.647, 4.376, 12.83], [7.345, 7.226, 14.374], [10.41, 3.884, 16.674], [5.406, 0.152, 16.037], [8.06, 4.371, 15.132], [5.688, 4.436, 18.431], [5.954, 3.692, 16.018], [2.247, 9.548, 18.91], [9.836, 1.538, 17.353], [3.379, 8.567, 12.651], [4.357, 2.192, 11.968], [0.355, 7.868, 14.984], [5.655, 6.951, 20.234], [8.69, 6.913, 16.018], [2.603, 8.855, 16.529], [1.408, 9.516, 13.626]]}, "structure_after_r2SCAN": {"cell_angstrom": [10.5, 10.5, 30.0], "elements": "Si O O Si O O O O O O O O O O Si O O O O Si O Si O Si O O O Si O O Si O Si Si O O O O O Si O O Si Si Si Si Si O O O O O O Si Si O O O Si Si Si Si O O O O O O Si Si O O O O O Hf O O Hf Hf O O O Hf Hf O Hf O Hf O O Hf O O O O O O O O O O Hf Hf O Hf O Hf Hf Hf O O Hf O O O O O O O O Hf O O O O O O Hf O O Hf O Hf Hf O Hf O Hf Hf Hf O O O O O O Th O O Ba Th O O O O Th O Th Th O Th Ba O O O", "tags": "0110000011001011011111110101001001100110111010111110011011000011000001101222211212122212221112222212212111211111211122111211212112221111222121221111111111111111111111", "positions_angstrom": [[5.218, 5.362, 8.091], [0.391, 7.924, 16.921], [8.398, 3.704, 9.548], [4.324, 3.213, 6.202], [1.137, 1.319, 6.018], [6.629, 0.207, 6.22], [0.399, 10.289, 8.172], [4.559, 6.758, 7.532], [1.95, 5.632, 9.114], [2.816, 6.965, 14.25], [2.836, 3.386, 5.56], [2.194, 7.564, 6.748], [0.99, 8.245, 9.905], [7.838, 1.337, 8.338], [1.998, 3.965, 9.143], [10.057, 5.986, 10.11], [4.456, 1.588, 6.331], [9.49, 0.399, 12.559], [4.908, 6.89, 12.036], [6.01, 10.173, 14.418], [5.28, 5.647, 9.622], [4.744, 9.51, 9.449], [6.14, 8.603, 9.492], [3.983, 1.697, 13.335], [0.028, 6.51, 5.6], [6.936, 0.649, 13.436], [10.154, 7.907, 7.753], [9.788, 4.118, 14.919], [5.563, 3.87, 5.326], [4.366, 4.037, 7.625], [4.824, 3.244, 10.774], [4.326, 9.26, 6.38], [7.028, 4.199, 6.028], [9.688, 4.655, 9.212], [7.259, 6.805, 10.957], [3.38, 8.829, 8.744], [7.637, 2.713, 6.236], [8.892, 8.861, 9.699], [4.106, 2.874, 17.056], [1.472, 2.885, 6.297], [1.814, 6.626, 11.634], [7.396, 9.407, 11.669], [7.478, 8.394, 10.412], [0.607, 7.782, 6.43], [1.099, 6.63, 10.208], [0.201, 0.11, 6.551], [7.928, 0.369, 12.168], [2.35, 1.728, 13.411], [5.503, 8.646, 13.947], [4.838, 2.661, 14.3], [5.16, 5.763, 15.261], [1.792, 2.91, 7.888], [9.182, 0.542, 6.239], [5.804, 5.988, 11.099], [7.498, 2.308, 9.62], [9.522, 5.233, 7.649], [5.913, 2.762, 9.657], [4.258, 9.799, 10.937], [10.381, 8.952, 8.985], [7.81, 1.194, 6.736], [5.103, 0.162, 6.772], [3.623, 8.076, 7.319], [0.473, 3.701, 9.752], [7.752, 1.484, 10.982], [5.194, 0.178, 8.38], [0.514, 9.245, 5.716], [6.644, 5.122, 7.323], [0.252, 3.848, 5.824], [9.777, 5.136, 6.062], [3.518, 5.907, 15.252], [3.288, 3.6, 10.122], [8.309, 4.967, 5.34], [8.807, 5.154, 18.45], [5.689, 8.541, 22.633], [5.69, 5.822, 22.449], [2.192, 7.076, 24.031], [2.191, 5.823, 22.449], [2.807, 6.02, 16.738], [0.474, 0.774, 13.8], [5.687, 1.821, 24.022], [7.334, 10.05, 20.713], [3.937, 0.528, 24.387], [3.592, 1.475, 19.403], [7.438, 9.659, 22.919], [0.439, 4.414, 22.937], [2.186, 3.296, 22.64], [2.147, 5.518, 20.191], [7.435, 2.968, 24.456], [9.186, 1.821, 24.025], [9.188, 3.299, 22.644], [7.737, 2.533, 17.17], [4.326, 3.386, 19.097], [3.267, 6.991, 19.416], [7.438, 8.223, 24.453], [2.182, 0.572, 22.436], [9.193, 5.827, 22.455], [9.185, 0.574, 22.436], [2.191, 8.543, 22.633], [3.908, 4.506, 20.736], [0.436, 2.968, 24.458], [5.687, 0.57, 22.435], [5.986, 2.377, 19.839], [3.938, 4.411, 22.929], [2.208, 7.745, 17.86], [0.055, 5.372, 14.226], [5.53, 0.472, 20.296], [3.94, 8.224, 24.452], [9.375, 5.764, 20.379], [2.072, 0.253, 20.228], [7.097, 9.728, 17.217], [7.63, 4.697, 20.742], [0.55, 1.154, 19.211], [5.689, 7.075, 24.032], [10.264, 2.743, 14.141], [5.538, 10.153, 18.441], [3.951, 9.846, 20.845], [7.435, 0.526, 24.392], [3.942, 5.779, 24.404], [9.011, 7.725, 13.346], [8.778, 2.092, 19.669], [8.726, 7.506, 19.786], [3.94, 9.659, 22.915], [0.454, 4.583, 20.871], [8.782, 10.261, 18.171], [7.44, 5.78, 24.409], [0.632, 6.541, 19.13], [9.19, 8.546, 22.641], [0.392, 9.745, 20.848], [9.226, 0.253, 20.201], [5.689, 3.295, 22.638], [0.447, 5.78, 24.412], [2.185, 1.821, 24.024], [2.886, 4.413, 14.914], [7.561, 3.524, 19.038], [2.174, 3.774, 16.684], [7.234, 7.865, 17.647], [0.44, 9.661, 22.917], [0.434, 0.526, 24.392], [9.192, 7.078, 24.037], [9.205, 7.09, 17.805], [7.438, 4.413, 22.934], [2.388, 4.148, 18.664], [3.936, 2.969, 24.453], [0.444, 8.224, 24.451], [7.376, 9.329, 15.238], [10.272, 0.16, 15.502], [1.765, 1.788, 16.628], [3.59, 0.339, 17.05], [4.392, 0.177, 13.767], [5.602, 4.429, 11.654], [1.674, 4.226, 12.609], [7.222, 7.145, 14.334], [10.564, 3.896, 16.41], [5.704, 0.394, 15.918], [8.153, 4.308, 14.934], [5.872, 4.427, 18.196], [6.107, 3.532, 15.852], [2.3, 9.628, 18.634], [10.013, 1.581, 17.227], [3.479, 8.55, 12.652], [4.413, 2.094, 11.811], [0.256, 7.674, 14.588], [5.857, 6.99, 19.967], [8.83, 6.875, 15.825], [3.266, 8.789, 16.476], [1.421, 9.437, 13.496]]}, "run_times": ["melt and quench of 2 cells with the learned potential PET-MAD, 64 runs (166 atoms): 2,287 to 4,981 s each on 4 vCPUs (AMD EPYC, Intel Xeon).", "r²SCAN relaxation, 128 runs (166 atoms): 161 to 1,592 s each on 16 vCPUs (AMD EPYC, Intel Xeon).", "HSE06 single point, 4 runs (166 atoms): 442 to 631 s each on 16 vCPUs (AMD EPYC)."]}